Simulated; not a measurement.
{"formula": "YRh3Cu2", "space_group": "P6/mmm", "property": "orbital make-up of the electronic states", "method": {"name": "r²SCAN, with Löwdin's projections of the states", "program": "our DFT code", "known_error": "In our tests on 61 crystals, our DFT code and VASP agreed within 0.05 eV on a centre and 1 point on a share nine times in ten, but another choice of orbitals often changes a share by 10 to 60% of itself, and typically moves a centre by 0.1 eV, or by 0.3 for an early metal's d and 0.7 for a metal's p."}, "notes": ["Our DFT code projects the states on free atoms' orbitals, made orthogonal by Löwdin's method, and our own script averages over energy, so counts and shares are approximate.", "A shell's centre is the mean energy of the middle 80% of its filled states, over all its element's atoms, and its marks are the means around their 10% and 90% points. Its count includes its share of the bonds, so a formally empty shell has one too.", "Energies are from the Fermi level, and states are counted down to −12 eV, or −17 for Y 4d. A shell may have gaps between its marks, so its centre is a mean and needn't be a level. Weight in a distant band can pull a mark far out, and the centre too.", "Densities of states are of both spins, and are converged to about 5%, except beside narrow peaks and in dips. Those at the Fermi level are averaged over about 0.1 eV, so beside a steep edge they take in its tail.", "The rest of the states lies in shells that aren't named, such as most elements' outer s, or in no orbital, as between the atoms. Most metals' empty p shells aren't projected on, so their neighbours' counts and shares take in part of that weight.", "The d shell of Y is wide enough to take in part of the neighbours' states, so its weight in the filled states and at the Fermi level can be too high."], "caution": "The crystal's structure or ground state is in some doubt; see the notes after the results.", "values": {"filled_shells": {"Y 4d": {"electrons_per_atom": 2.0, "centre_eV": -2.63, "lower_mark_eV": -5.0, "upper_mark_eV": -0.8}, "Rh 4d": {"electrons_per_atom": 8.4, "centre_eV": -2.55, "lower_mark_eV": -4.8, "upper_mark_eV": -0.6}, "Cu 3d": {"electrons_per_atom": 9.6, "centre_eV": -3.21, "lower_mark_eV": -4.4, "upper_mark_eV": -1.7}}, "states_at_the_fermi_level_per_eV_per_atom": 0.86, "mean_states_per_eV_per_atom_in_ranges_from_the_fermi_level": {"−1.5 to 0 eV": 1.14, "−0.3 to 0 eV": 0.74, "0 to 0.3 eV": 0.87, "0 to 1.5 eV": 0.55}, "shares_at_the_fermi_level_percent": {"Rh 4d": 73, "Cu 3d": 12, "Y 4d": 4, "the rest": 11}, "states_at_the_fermi_level_per_eV_per_atom_of_its_element": {"Y 4d": 0.2, "Rh 4d": 1.27, "Cu 3d": 0.32}}, "structure": {"cell": {"a": 5.215, "c": 4.032}, "sites": [["Y", "1a", 0, 0, 0], ["Rh", "3g", 0.5, 0, 0.5], ["Cu", "2c", "1/3", "2/3", 0]], "relaxed_in": "r²SCAN", "starting_structure": "a calculated one from the Alexandria database"}, "ground_state": {"method": "r²SCAN", "program": "our DFT code", "energy_above_hull_meV_per_atom": 81, "magnetic_order": "antiferromagnetic", "kind_of_order_is_decided_in_this_method": false}, "notes_on_the_results": {"notes": ["Within 1.5 eV of the Fermi level the density of states, per eV and atom and averaged over about 0.1 eV, is highest (1.37) at −1.45 eV. Within 1.5 eV of the Fermi level it is lowest (0.28) at +1.25 eV.", "The remaining notes are on the crystal's structure and ground state.", "The magnetic order is undecided, since the lowest states are too close to rank with confidence. DFT often gives a metal weak moments that the real one lacks, so this one's may not be real."]}, "run_times": {"this_property": ["Our DFT code, r²SCAN single point with density of states (12 atoms, 320 k-points, 1,800-point k-mesh for the density of states, spin-polarised): 40 s on 16 vCPUs (Intel Xeon)."]}}